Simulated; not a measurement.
{"formula": "TlRuOCl4", "space_group": "C2/m", "property": "altermagnetism and spin splitting", "method": {"name": "r²SCAN+rVV10", "program": "dft", "known_error": "Its classing of a given order agreed with a second analysis for all 137 antiferromagnets in our tests, so it is as sure as the calculated order and structure."}, "notes": ["These values belong to the calculated collinear order, which may well not be the real one, and another order would have others.", "The values leave out spin–orbit coupling.", "The remaining notes are on the crystal's structure and ground state.", "Without a U, r²SCAN+rVV10 can turn an insulating oxide or halide with moments into a metal.", "The magnetic orders were compared without spin–orbit coupling, which is strong on Ru, and can change which is lowest.", "r²SCAN+rVV10 can give a metal moments that are too large, or that the real one lacks, and can choose the wrong order."], "values": {"is_altermagnet": false, "largest_spin_moment_within_a_sphere_μB": 0.71}, "structure": {"cell": {"a": 11.916, "b": 3.682, "c": 7.078, "beta": 108.06}, "sites": [["Tl", "2a", 0, 0, 0], ["Ru", "2d", 0, 0.5, 0.5], ["O", "2c", 0, 0, 0.5], ["Cl", "4i", 0.3541, 0, 0.187], ["Cl", "4i", 0.3588, 0, 0.6686]], "relaxed_in": "r²SCAN+rVV10", "starting_structure": "a calculated one, made by putting other elements into a structure from the Materials Project or the Crystallography Open Database and relaxing it with the learned potential PET-OMat"}, "ground_state": {"method": "r²SCAN+rVV10", "program": "dft", "energy_above_hull_meV_per_atom": 45, "magnetic_order": "antiferromagnetic"}, "notes_on_the_results": {"notes": ["In the calculated order, spins are opposed in all of the Ru–Ru pairs at 3.68 Å. The real crystal's pattern can be another.", "It isn't an altermagnet, since a translation takes one spin's atoms to the other's, which makes the two spins' bands the same at every k-point. None of the orders that were searched is one."]}}